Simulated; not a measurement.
{"formula": "Rb6Ag2O", "space_group": "P6_3mc", "property": "plasma frequency and Fermi velocity", "method": {"name": "r²SCAN", "program": "The DFT code and BoltzTraP2 26.3.1", "known_error": "In our tests on 28 metals, its plasma frequencies missed the measured ones by 13% in the median and were mostly too high, most of all in the magnets Fe and FeSn, at 1.7 and 2.6 times the measured."}, "notes": ["BoltzTraP2 interpolated the bands from 448 irreducible k-points. The sums over the Fermi surface are at 300 K, without spin–orbit coupling. The plasma frequency is Drude's, unscreened. All electrons are taken to have one mean free path λ, which isn't calculated. Correlations that make electrons heavier are left out."], "values": {"plasma_frequency_eV": 1.84, "rms_fermi_velocity_1e5_m_per_s": 3.77, "resistivity_times_mean_free_path_1e-16_ohm_m2": 56.0, "lowest_plasma_frequency_eV": 1.61, "highest_plasma_frequency_eV": 1.94, "resistivity_times_mean_free_path_along_best_axis_1e-16_ohm_m2": 51.1, "resistivity_times_mean_free_path_along_worst_axis_1e-16_ohm_m2": 69.2}, "structure": {"cell": {"a": 8.118, "c": 13.556}, "sites": [["Rb", "6c", 0.1702, 0.8298, 0], ["Rb", "6c", 0.4878, 0.5122, 0.2248], ["Ag", "2a", 0, 0, 0.2296], ["Ag", "2b", "1/3", "2/3", 0.4883], ["O", "2b", "1/3", "2/3", 0.1058]], "relaxed_in": "r²SCAN", "starting_structure": "a calculated one from the Alexandria database"}, "ground_state": {"method": "r²SCAN", "program": "dft", "energy_above_hull_meV_per_atom": 80, "magnetic_order": "none"}, "notes_on_the_results": {"notes": ["The plasma frequency is 1.94 eV in the ab plane and 1.61 along c, with a root mean square of 1.84. On their own k-mesh, these sums have 0.39 states per eV and atom at the Fermi level.", "The resistivity times λ is 51.1 × 10⁻¹⁶ Ω m² in the ab plane and 69.2 along c, with a harmonic mean of 56.0."]}, "run_times": {"this_property": ["r²SCAN single point with band energies, 9 runs (18 atoms, 75 k-points): from 19 s (bands at 21 k-points) to 3.0 min (bands at 320 k-points) on 16 vCPUs (Intel Xeon), summing to 16 min.", "BoltzTraP2, band interpolation and Boltzmann transport, 5 runs (18 atoms, 6 bands): from 2 s (21 irreducible k-points) to 4 s (448 irreducible k-points) on 4 vCPUs (AMD EPYC), summing to 13 s.", "Together these used 4.4 vCPU-hours."]}}